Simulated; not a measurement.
{"formula": "La3Mg", "space_group": "Pm-3m", "property": "orbital make-up of the electronic states", "method": {"name": "r²SCAN, with Löwdin's projections of the states", "program": "our DFT code", "known_error": "In our tests on 61 crystals, our DFT code and VASP agreed within 0.05 eV on a centre and 1 point on a share nine times in ten, but another choice of orbitals often changes a share by 10 to 60% of itself, and typically moves a centre by 0.1 eV, or by 0.3 for an early metal's d and 0.7 for a metal's p."}, "notes": ["Our DFT code projects the states on free atoms' orbitals, made orthogonal by Löwdin's method, and our own script averages over energy, so counts and shares are approximate.", "A shell's centre is the mean energy of the middle 80% of its filled states, over all its element's atoms, and its marks are the means around their 10% and 90% points. Its count includes its share of the bonds, so a formally empty shell has one too.", "Energies are from the Fermi level, and states are counted down to −12 eV, or −17 for La 5d. A shell may have gaps between its marks, so its centre is a mean and needn't be a level. Weight in a distant band can pull a mark far out, and the centre too.", "Densities of states are of both spins, and are converged to about 5%, except beside narrow peaks and in dips. Those at the Fermi level are averaged over about 0.1 eV, so beside a steep edge they take in its tail.", "The rest of the states lies in shells that aren't named, such as most elements' outer s, or in no orbital, as between the atoms. Most metals' empty p shells aren't projected on, so their neighbours' counts and shares take in part of that weight.", "The d shell of La is wide enough to take in part of the neighbours' states, so its weight in the filled states and at the Fermi level can be too high.", "The f shell of La is empty in the free atom, so its count is mixed in from other states, and its weight in the filled states and at the Fermi level depends much on the projection."], "caution": "The crystal's structure or ground state is in some doubt; see the notes after the results.", "values": {"filled_shells": {"La 5d": {"electrons_per_atom": 2.5, "centre_eV": -0.83, "lower_mark_eV": -2.3, "upper_mark_eV": -0.2}, "La 4f": {"electrons_per_atom": 0.1, "centre_eV": -0.57, "lower_mark_eV": -1.7, "upper_mark_eV": -0.1}}, "states_at_the_fermi_level_per_eV_per_atom": 1.12, "mean_states_per_eV_per_atom_in_ranges_from_the_fermi_level": {"−1.5 to 0 eV": 1.31, "−0.3 to 0 eV": 1.31, "0 to 0.3 eV": 1.34, "0 to 1.5 eV": 1.52}, "shares_at_the_fermi_level_percent": {"La 5d": 81, "La 4f": 7, "the rest": 12}, "states_at_the_fermi_level_per_eV_per_atom_of_its_element": {"La 5d": 1.21, "La 4f": 0.1}}, "structure": {"cell": {"a": 5.131}, "sites": [["La", "3c", 0, 0.5, 0.5], ["Mg", "1a", 0, 0, 0]], "relaxed_in": "r²SCAN", "starting_structure": "a calculated one from the Materials Project"}, "ground_state": {"method": "r²SCAN", "program": "our DFT code", "energy_above_hull_meV_per_atom": 38, "magnetic_order": "antiferromagnetic", "kind_of_order_is_decided_in_this_method": false}, "notes_on_the_results": {"notes": ["Within 1.5 eV of the Fermi level the density of states, per eV and atom and averaged over about 0.1 eV, is highest (2.36) at +1.25 eV. Within 1.5 eV of the Fermi level it is lowest (0.64) at −1.45 eV.", "The remaining notes are on the crystal's structure and ground state.", "Another structure of this formula, one built by analogy with a form of Tb₃Mg, in space group P4/mmm, lies 33 meV per atom below the crystal.", "The magnetic order is undecided, since the lowest states are too close to rank with confidence. DFT often gives a metal weak moments that the real one lacks, so this one's may not be real."]}, "run_times": {"this_property": ["Our DFT code, r²SCAN single point with density of states (8 atoms, 196 k-points, 1,183-point k-mesh for the density of states, spin-polarised): 52 s on 16 vCPUs (AMD EPYC)."]}}